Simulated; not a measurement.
{"formula": "CaAg4Zn2", "space_group": "I4/mmm", "property": "relaxed structure and formation energy", "method": {"name": "r²SCAN", "program": "dft", "known_error": "On alloys and other crystals with few anions or none in our tests, it missed measured formation enthalpies by 0.05 eV per atom and volumes by 1.5% on average. Its competing phases and elements may have used any of our builds. Put on one zero, their energies agreed within 0.13 meV per atom in nine of ten, but about one magnetic run in fifty ended in another state."}, "notes": ["A learned potential took the relaxation's first steps, and DFT finished it. No distortion of lower symmetry was looked for, except any that an order of spins or orbitals brings, so the crystal may be unstable against one.", "The hull is built from a list of measured and predicted phases of these elements, in the same method. Most of those were relaxed by a learned potential and then loosely by DFT, which in a few left the potential's cell as it was.", "In our tests the cohesive energies of 22 transition metals missed by 0.4 eV per atom on average, and a compound carries its elements' errors in proportion.", "The states at the Fermi level are averaged over about 0.1 eV.", "The formation energy is relative to fcc Ca, fcc Ag and hcp Zn."], "structure": {"cell": {"a": 6.98, "c": 5.271}, "sites": [["Ca", "2a", 0, 0, 0], ["Ag", "8h", 0.3026, 0.3026, 0], ["Zn", "4d", 0, 0.5, 0.25]], "relaxed_in": "r²SCAN", "before_relaxation": {"source": "a calculated one from the Alexandria database", "space_group": "Immm", "cell": {"a": 5.367, "b": 6.93, "c": 7.161}, "sites": [["Ca", "2a", 0, 0, 0], ["Ag", "8l", 0, 0.2996, 0.3043], ["Zn", "4f", 0.2472, 0.5, 0]]}}, "values": {"formation_energy_eV_per_atom": -0.17, "energy_above_hull_meV_per_atom": 21, "cohesive_energy_eV_per_atom": 2.53, "band_gap_eV": 0.0, "states_at_fermi_level_per_eV_per_atom": 0.36, "unenhanced_sommerfeld_coefficient_mJ_per_K2_per_mol_of_atoms": 0.84, "density_g_per_cm3": 7.79, "volume_Å3_per_atom": 18.35, "magnetic_order": "none", "dimensions_of_bonding": 3, "is_polar": false, "nearest_neighbours_Å": {"Zn–Zn": 2.64, "Ag–Ag": 2.76, "Ca–Ag": 2.99}, "neighbours": {"Ca": "12 Ag (4 at 2.99 and 8 at 3.28 Å)", "Ag": "4 Ag (2 at 2.76 and 2 at 2.83 Å), 4 Zn at 2.85 Å and 3 Ca (1 at 2.99 and 2 at 3.28 Å)", "Zn": "2 Zn at 2.64 Å and 8 Ag at 2.85 Å"}, "shortest_distances_of_other_pairs_Å": {"Ca–Zn": 3.73}, "lowest_mixture_of_other_formulas": [{"formula": "CaAg8Zn4", "space_group": "I4/mmm", "share_of_atoms": 0.429, "formation_energy_eV_per_atom": -0.14, "structure_is_from": "OQMD"}, {"formula": "CaAg2Zn3", "space_group": "P6/mmm", "share_of_atoms": 0.308, "formation_energy_eV_per_atom": -0.238, "structure_is_from": "Alexandria"}, {"formula": "Ca2Ag7", "space_group": "Cmcm", "share_of_atoms": 0.264, "formation_energy_eV_per_atom": -0.218, "structure_is_from": "the Materials Project"}], "energy_above_that_mixture_meV_per_atom": 21}, "notes_on_the_results": {"notes": ["The crystal's relaxation began in space group Immm with 7 atoms in the primitive cell, and ended within 0.03 Å of the higher symmetry of space group I4/mmm.", "Another structure of this formula, one from Alexandria in space group Immm, lies 1 meV per atom above the crystal, which counts as a tie, and has nearly the same volume.", "No lower state came from starting with parallel spins."]}, "run_times": {"relaxation_and_ground_state": ["The learned potential PET-MAD, first guess at the structure, which DFT may not use (7 atoms): 17 s on 4 vCPUs (AMD EPYC).", "r²SCAN single point, 5 runs (7 atoms): from 7 s (256 k-points, light settings) to 11 s (256 k-points, spin-polarised, light settings) on 4 vCPUs (AMD EPYC), summing to 51 s.", "r²SCAN relaxation (7 atoms, 320 k-points, 6 steps): 10 s on 16 vCPUs (AMD EPYC).", "r²SCAN single point with band energies (7 atoms, 320 k-points, bands at 216 k-points): 27 s on 4 vCPUs (AMD EPYC).", "Together these used 9.0 vCPU-minutes."]}}